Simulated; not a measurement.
{"formula": "Ba2SiSe4", "space_group": "P2_1/m", "property": "Bader charges", "method": {"name": "r²SCAN+rVV10, with Bader's analysis of the density", "program": "our DFT code", "known_error": "In our tests on over 100 crystals, our DFT code's and VASP's mean charges of an element differed by 0.01 e in the median, and by about 0.3 e at most, in perchlorates, where our DFT code's match a calculation with all the electrons."}, "notes": ["A Bader charge is not an oxidation state: in a salt it's usually smaller, and in an alloy it also counts how the atoms share the space.", "Our own script averages the atoms' charges, and gives any maximum of the density on a bond between two like atoms of a non-metal or metalloid to those atoms.", "The remaining notes are on the crystal's structure and ground state.", "The gap in r²SCAN+rVV10 is typically 20 to 30% too narrow, by our tests."], "caution": "The crystal's structure or ground state is in some doubt; see the notes after the results.", "structure": {"cell": {"a": 6.876, "b": 7.034, "c": 9.194, "beta": 109.22}, "sites": [["Ba", "2e", 0.2087, 0.25, 0.0415], ["Ba", "2e", 0.2951, 0.25, 0.5808], ["Si", "2e", 0.8004, 0.25, 0.2146], ["Se", "2e", 0.589, 0.25, 0.3596], ["Se", "2e", 0.6444, 0.25, 0.9534], ["Se", "4f", 0.011, 0.5051, 0.2768]], "relaxed_in": "r²SCAN+rVV10", "starting_structure": "a calculated one from the Materials Project"}, "values": {"mean_charges_e": {"Ba": 1.48, "Si": 2.25, "Se": -1.3}, "mean_basin_volumes_Å3": {"Ba": 27.6, "Si": 7.9, "Se": 36.7}}, "ground_state": {"method": "r²SCAN+rVV10", "program": "our DFT code", "energy_above_hull_meV_per_atom": 0, "magnetic_order": "none"}, "notes_on_the_results": {"notes": ["The remaining notes are on the crystal's structure and ground state.", "Learned potentials relaxed some other structures of this formula and put them higher, and DFT didn't calculate them, so one may still be lower."]}, "run_times": {"this_property": ["Our DFT code, r²SCAN+rVV10 single point with Bader charges (14 atoms, 96 k-points): 22 s on 16 vCPUs (AMD EPYC)."]}}